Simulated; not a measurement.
{"formula": "Zr3GeCN", "space_group": "P-3m1", "property": "relaxed structure and formation energy", "method": {"name": "r²SCAN", "program": "dft", "known_error": "On alloys and other crystals with few anions or none in our tests, it missed measured formation enthalpies by 0.05 eV per atom and volumes by 1.5% on average. Its competing phases and elements may have used any of our builds. Put on one zero, their energies agreed within 0.13 meV per atom in nine of ten, but about one magnetic run in fifty ended in another state."}, "notes": ["A learned potential took the relaxation's first steps, and DFT finished it. No distortion of lower symmetry was looked for, except any that an order of spins or orbitals brings, so the crystal may be unstable against one.", "The hull is built from a list of measured and predicted phases of these elements, in the same method. Most of those were relaxed by a learned potential and then loosely by DFT, which in a few left the potential's cell as it was.", "In our tests the cohesive energies of 22 transition metals missed by 0.4 eV per atom on average, and a compound carries its elements' errors in proportion.", "The states at the Fermi level are averaged over about 0.1 eV.", "A label such as Zr1 counts that element's sites, in the structure's order.", "Our list of phases has no other structure of this formula, so none was compared."], "structure": {"cell": {"a": 3.299, "c": 19.05}, "sites": [["Zr", "1a", 0, 0, 0], ["Zr", "1b", 0, 0, 0.5], ["Zr", "2d", "1/3", "2/3", 0.1361], ["Zr", "2d", "1/3", "2/3", 0.362], ["Ge", "2c", 0, 0, 0.2483], ["C", "2d", "1/3", "2/3", 0.5739], ["N", "2d", "1/3", "2/3", 0.9319]], "relaxed_in": "r²SCAN", "before_relaxation": {"source": "a calculated one from the Open Quantum Materials Database", "space_group": "P-3m1", "cell": {"a": 3.302, "c": 19.163}, "sites": [["Zr", "1a", 0, 0, 0], ["Zr", "1b", 0, 0, 0.5], ["Zr", "2d", "1/3", "2/3", 0.1367], ["Zr", "2d", "1/3", "2/3", 0.3624], ["Ge", "2c", 0, 0, 0.2491], ["C", "2d", "1/3", "2/3", 0.5735], ["N", "2d", "1/3", "2/3", 0.9309]]}}, "values": {"formation_energy_eV_per_atom": -1.219, "energy_above_hull_meV_per_atom": 95, "cohesive_energy_eV_per_atom": 6.78, "band_gap_eV": 0.0, "states_at_fermi_level_per_eV_per_atom": 0.32, "unenhanced_sommerfeld_coefficient_mJ_per_K2_per_mol_of_atoms": 0.75, "density_g_per_cm3": 6.89, "volume_Å3_per_atom": 14.96, "magnetic_order": "none", "dimensions_of_bonding": 3, "is_polar": false, "nearest_neighbours_Å": {"Zr–C": 2.26, "Zr–N": 2.3, "Zr–Ge": 2.86}, "neighbours": {"Zr1": "6 N at 2.30 Å and 12 Zr (6 at 3.22 and 6 at 3.30 Å) [ZrN₆ octahedron]", "Zr2": "6 C at 2.37 Å and 12 Zr (6 at 3.25 and 6 at 3.30 Å) [ZrC₆ octahedron]", "Zr3": "3 N at 2.30 Å, 3 Ge at 2.86 Å and 9 Zr (3 at 3.22 and 6 at 3.30 Å)", "Zr4": "3 C at 2.26 Å, 3 Ge at 2.88 Å and 9 Zr (3 at 3.25 and 6 at 3.30 Å)", "Ge": "6 Zr (3 at 2.86 and 3 at 2.88 Å)", "C": "6 Zr (3 at 2.26 and 3 at 2.37 Å) [CZr₆ octahedron]", "N": "6 Zr at 2.30 Å [NZr₆ octahedron]"}, "shortest_distances_of_other_pairs_Å": {"Ge–Ge": 3.3}, "lowest_mixture_of_other_formulas": [{"formula": "Zr2CN", "space_group": "I4_1/amd", "share_of_atoms": 0.667, "formation_energy_eV_per_atom": -1.534, "structure_is_from": "our own calculations"}, {"formula": "ZrGe", "space_group": "Pnma", "share_of_atoms": 0.333, "formation_energy_eV_per_atom": -0.875, "structure_is_from": "the Materials Project"}], "energy_above_that_mixture_meV_per_atom": 95}, "notes_on_the_results": {"notes": ["Through its 0 to 6 C and 0 to 6 N, each Zr shares edges with 3 to 12 Zr, and corners with 6 to 9 Zr (Zr–N/C–Zr 91 to 180°). That count leaves out Ge.", "The formation energy is relative to ω-Zr (lower in r²SCAN than its usual form), diamond Ge, graphite and N₂ molecules.", "No lower state came from starting with parallel or opposed spins."]}, "run_times": {"relaxation_and_ground_state": ["The learned potential PET-MAD, first guess at the structure, which DFT may not use (12 atoms): 18 s on 4 vCPUs (AMD EPYC).", "r²SCAN single point, 10 runs (12 atoms): from 12 s (225 k-points, light settings) to 28 s (225 k-points, spin-polarised, light settings) on 4 vCPUs (Intel Xeon), summing to 3.2 min.", "r²SCAN single point, 3 runs (24 atoms, spin-polarised, light settings): from 9 s (121 k-points) to 27 s (108 k-points) on 16 vCPUs, summing to 61 s.", "r²SCAN relaxation, 2 runs (12 atoms): 10 s (576 k-points, 4 steps) and 11 s (242 k-points, 6 steps) on 16 vCPUs.", "r²SCAN single point with band energies (12 atoms, 288 k-points, bands at 172 k-points): 7 s on 16 vCPUs (AMD EPYC).", "Together these used 38 vCPU-minutes."]}}